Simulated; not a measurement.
{"formula": "BaCaCuTe3", "space_group": "Cmcm", "property": "optical response and colour of a metal", "method": {"name": "r²SCAN+rVV10", "program": "dft", "known_error": "In our tests on 21 metals, its reflectance near 633 nm missed the measured one by 4 percentage points in the median, but by 19 to 28 in copper, TiN and AuAl₂, and in an earlier test by 38 in VN."}, "notes": ["The spectrum is that of independent particles, without local fields or spin–orbit coupling. The free electrons' damping isn't calculated, but taken as 0.1 eV. The transitions between bands are smeared by 0.1 eV, and their lifetimes, which would smooth peaks and dips, are left out.", "A reflectance is a flat surface's at normal incidence, and the colour is that of its mirror reflection in daylight. They and ε are means over polarisations. The film is free-standing and has that mean ε, and the sunlight is AM1.5G. The sphere is far smaller than the wavelength, and a value for a range is a mean over photon energy. The dip is the lowest clear local minimum from 390 to 750 nm, and its place is only rough.", "The lowest plasmon is taken as the first energy at which ε₁ rises through zero with an ε₂ under 2, or under 5 if that zero is sharp. The strongest peak of energy loss can lie far higher. Over 8 eV ε₁ often grazes zero, so the plasmon can be many eV wide, and another zero could have counted. Its energy hasn't been tested against measurement."], "structure": {"cell": {"a": 4.481, "b": 14.134, "c": 11.829}, "sites": [["Ba", "4c", 0, 0.2533, 0.25], ["Ca", "4a", 0, 0, 0], ["Cu", "4c", 0, 0.5406, 0.25], ["Te", "4c", 0, 0.9447, 0.25], ["Te", "8f", 0, 0.3536, 0.5658]], "relaxed_in": "r²SCAN+rVV10", "starting_structure": "a calculated one from the Alexandria database"}, "values": {"unscreened_plasma_energy_of_free_electrons_eV": 1.91, "least_unscreened_plasma_energy_over_polarisations_eV": 1.17, "polarisation_of_plasmon_and_onset": "along a", "lowest_plasmon_eV": 13.32, "interband_onset_eV": null, "reflectance_percent": {"450 nm": 22, "550 nm": 17, "633 nm": 11, "650 nm": 10}, "permittivity_at_633_nm": {"ε1": 4.0, "ε2": 0.55}, "dip_in_reflectance": {"wavelength_nm": 690, "reflectance_percent": 9}, "interband_ε2": {"0.5 eV": 20, "0.75 eV": 15, "1 eV": 8.6, "1.25 eV": 3.1, "1.5 eV": 1.9, "2 eV": 0.45, "3 eV": 1.3, "5 eV": 7.9}, "colour_CIELAB": {"L*": 48, "a*": -4, "b*": -11, "C*": 12}, "sunlight_absorbed_by_an_opaque_piece_percent": 73, "daylight_through_a_10_nm_film_percent": 88, "width_of_hyperbolic_range_eV": 0.0, "absorption_of_a_small_sphere_in_water_um2_per_um3": {"400 to 700 nm": 2.3, "700 to 1350 nm": 15}, "mean_interband_ε2_from_800_to_2500_nm": 9.1}, "ground_state": {"method": "r²SCAN+rVV10", "program": "dft", "energy_above_hull_meV_per_atom": 70, "magnetic_order": "none"}, "notes_on_the_results": {"notes": ["The free electrons' plasma energy is 1.91 eV (2.6 along a, 1.7 along b and 1.2 along c). The plasmon is given for light polarised along a, where the crystal conducts best. That polarisation's ε₁ first rises through zero at 1.30 eV, but with an ε₂ of 2.5 that is too damped to count as a plasmon. With such a loss a zero counts only if its width is under a fifth of its energy, and this one's width is 0.33 eV. The lowest zero that is sharp, or has little loss, is the plasmon at 13.32 eV. By axis, the lowest plasmons are: none under 8 eV (a zero at 1.30 eV is too damped) along a, none under 8 eV (a zero at 0.47 eV is too damped) along b and 1.28 eV (a zero at 0.16 eV is too damped) along c.", "Up to 8 eV, the mean ε₂ of the transitions between bands has a local peak of 10 at 3.9 eV. For light polarised along a, the ε₂ of the transitions between bands is already over 1 at 0.3 eV, the lowest energy that is looked at, so no onset is given. But it falls under 1 higher up. Counting only energies below 5 eV, it stays there longest from 1.80 eV, and that stretch ends at 2.87 eV. A clear window, in which it stays under 1 just above the plasmon, is looked for only where the plasmon lies under 5 eV.", "At 633 nm, depending on the polarisation, it reflects 11% along a, 8% along b and 15% along c, a contrast of 7 points.", "Between 0.5 and 5 eV, a small sphere of it in water absorbs with its most prominent peak at 1.16 eV, where its cross-section for each volume is 24 μm² per μm³ and ε is −2.1 + 2.6i for the polarisation that absorbs most. By 5 eV that cross-section has risen further, to 47. The sphere's plasmon needs ε₁ near −3.5 and a small ε₂.", "From 0.3 eV, the lowest energy that is looked at, to 0.97 eV, ε₁ is negative for one polarisation and positive for another, and that is the widest of several such stretches. But to count as hyperbolic it has to be larger in size than ε₂ in both, and no such range is 0.05 eV wide. Within that stretch it comes nearest at 0.30 eV, where ε is −53 + 32i along a, −13 + 28i along b and 19 + 31i along c."]}, "run_times": {"this_property": ["r²SCAN+rVV10 single point with independent-particle optics (12 atoms, 160 k-points, 40-point k-mesh for the optics, 209 bands, k·p interpolation between the k-points): 72 s on 16 vCPUs (Intel Xeon)."]}}